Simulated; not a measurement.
{"formula": "BaAg2SnTe4", "space_group": "I222", "property": "plasma frequency and Fermi velocity", "method": {"name": "r²SCAN+rVV10", "program": "The DFT code and BoltzTraP2 26.3.1", "known_error": "In our tests on 28 metals, its plasma frequencies missed the measured ones by 13% in the median and were mostly too high, most of all in the magnets Fe and FeSn, at 1.7 and 2.6 times the measured."}, "notes": ["BoltzTraP2 interpolated the bands from 14725 irreducible k-points. The sums over the Fermi surface are at 300 K, without spin–orbit coupling. The plasma frequency is Drude's, unscreened. All electrons are taken to have one mean free path λ, which isn't calculated. Correlations that make electrons heavier are left out.", "The remaining notes are on the crystal's structure and ground state.", "r²SCAN+rVV10 puts Cu's and Ag's filled d levels too high, so such a compound's gap is typically 0.6 to 1.1 eV too narrow, and can close."], "caution": "Some of these results are doubtful; see the notes after them.", "values": {"plasma_frequency_eV": 0.45, "rms_fermi_velocity_1e5_m_per_s": 3.1, "resistivity_times_mean_free_path_1e-16_ohm_m2": 823, "lowest_plasma_frequency_eV": 0.31, "highest_plasma_frequency_eV": 0.51, "resistivity_times_mean_free_path_along_best_axis_1e-16_ohm_m2": 661, "resistivity_times_mean_free_path_along_worst_axis_1e-16_ohm_m2": null}, "structure": {"cell": {"a": 7.592, "b": 8.044, "c": 8.778}, "sites": [["Ag", "4i", 0, 0, 0.3318], ["Ba", "2b", 0.5, 0, 0], ["Sn", "2d", 0, 0.5, 0], ["Te", "8k", 0.2117, 0.2999, 0.1785]], "relaxed_in": "r²SCAN+rVV10", "starting_structure": "a calculated one, made by putting other elements into a structure from the Materials Project or the Crystallography Open Database and relaxing it with the learned potential PET-OMat"}, "ground_state": {"method": "r²SCAN+rVV10", "program": "dft", "energy_above_hull_meV_per_atom": 35, "magnetic_order": "none"}, "notes_on_the_results": {"notes": ["The plasma frequency is 0.51 eV along a, 0.49 along b and 0.31 along c, with a root mean square of 0.45. On their own k-mesh, these sums have 0.027 states per eV and atom at the Fermi level.", "The resistivity times λ is 661 × 10⁻¹⁶ Ω m² along a, 716 along b and 1400 along c, with a harmonic mean of 823. A product of over 999 isn't given as a value, since it is only rough, and the k-mesh's noise can make it far too low.", "In this method it has few carriers, whose number rests on a slight overlap of the bands, so these figures are only rough.", "The remaining notes are on the crystal's structure and ground state.", "Another structure of this formula, one from our own calculations in space group Ama2, lies 19 meV per atom below the crystal."]}, "run_times": {"this_property": ["r²SCAN+rVV10 single point with band energies, 25 runs (8 atoms, 96 k-points): from 9 s (bands at 58 k-points) to 1.7 min (bands at 1,715 k-points) on 16 vCPUs, summing to 26 min.", "BoltzTraP2, band interpolation and Boltzmann transport, 5 runs (8 atoms, 2 bands): from 2 s (58 irreducible k-points) to 36 s (2,471 irreducible k-points) on 4 vCPUs (AMD EPYC), summing to 48 s.", "BoltzTraP2, band interpolation and Boltzmann transport, 2 runs (8 atoms, 2 bands): 2.5 min (6,859 irreducible k-points) and 17 min (14,725 irreducible k-points) on 32 vCPUs.", "Together these used 17 vCPU-hours."]}}